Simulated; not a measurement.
{"formula": "AgGaS2", "space_group": "I-42d", "property": "the optical frequencies, with the atoms that move in each", "method": {"name": "lattice dynamics at Γ, starting from the crystal as relaxed in optB88-vdW", "program": "VASP 6.6.1", "run_in": "optB88-vdW", "as_run": ["VASP calculated the vibrations at Γ from displacements in optB88-vdW, for the relaxed crystal."], "in_general": "The harmonic frequencies at the zone centre of the primitive cell are calculated in the ground state's own method and magnetic order, for a metal or an insulator. They leave out the longitudinal shift, anharmonicity and the rest of the zone, so they can't show that a crystal is stable. Against 15 or more crystals' measurements, r²SCAN's and HSE06's highest frequency was typically 2 or 3% off, more if soft. Our DFT code gives the force constants, or VASP the forces on displaced atoms, from which our own scripts take them. The scripts impose the crystal's symmetry and the acoustic sum rule, and find the modes."}, "notes": ["VASP calculated the vibrations at Γ from displacements in optB88-vdW, for the relaxed crystal."], "structure": {"cell": {"a": 5.789, "c": 10.51}, "sites": [["Ag", "4a", 0, 0, 0], ["Ga", "4b", 0, 0, 0.5], ["S", "8d", 0.2862, 0.25, 0.125]], "relaxed_in": "optB88-vdW", "starting_structure": "a measured one from the Crystallography Open Database"}, "values": {"lowest_optical_vibration_at_Γ_in_cm⁻¹": 29, "highest_vibration_at_Γ_without_the_longitudinal_shift_in_cm⁻¹": 339}, "notes_on_the_results": {"notes": ["Optical vibrations at Γ in cm⁻¹, each with the element that has the largest share of its kinetic energy: 29 (×2, 81% Ag), 56 (91% Ag), 59 (48% Ag), 92 (×2, 47% Ga), 151 (×2, 60% Ga), 181 (75% Ga), 201 (80% S), 216 (×2, 84% S), 238 (100% S), 275 (100% S), 300 (×2, 60% S), 313 (80% S), 331 (100% S), 337 (82% S), 339 (×2, 82% S). In a polar crystal these are the transverse frequencies.", "Each element's frequency in cm⁻¹, if one of its atoms moved in every primitive cell, all in step, with the other atoms held, as a root mean square over sites and directions: Ag 84, Ga 191 and S 264. The root mean square of all the frequencies at Γ, with the three acoustic ones as zero, is 214 cm⁻¹."]}, "run_times": {"this_calculation": ["VASP, optB88-vdW forces in one displaced cell for Γ phonons, 24 runs (8 atoms): from 2.1 min (147 k-points) to 9.6 min (600 k-points) on 16 vCPUs, summing to 2.0 h."]}}